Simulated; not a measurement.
{"formula": "YMnFeP2", "space_group": "I-4m2", "property": "magnetocrystalline anisotropy and orbital moments", "method": {"name": "r²SCAN with spin–orbit coupling, in the projected form, by second variation, summed by tetrahedra", "program": "dft", "known_error": "On 20 ferromagnetic metals in our tests, given their measured structures and orders, it had the measured easy direction for 16 and the anisotropy constant within a factor of two for 10, but another order can reverse its sign. r²SCAN has no unique form for spins that can tilt. On 60 random magnets with small cells, in the DFT code but with smearing, older PAW data and coarser k-meshes, the spin–orbit part in its multicollinear form, which we trust less, differed from the projected form's by a median of 21%, and had the other sign for 6. In the projected form, second variation came within 10% of self-consistent runs for 56 of the 58 of those that had both."}, "notes": ["The anisotropy is for 0 K, and includes the dipolar energy. We haven't tested the orbital moments against measurements.", "The remaining notes are on the crystal's structure and ground state.", "r²SCAN puts the magnetic metals Cr, Fe and Co too low in energy beside many of their compounds, so one that has been made can seem unstable, most of all where that element is among its competing phases.", "r²SCAN can give a metal moments that are too large, or that the real one lacks, and can choose the wrong order."], "caution": "The crystal's structure or ground state is in some doubt; see the notes after the results.", "values": {"anisotropy_constant_MJ_per_m3": 0.043, "anisotropy_energy_meV_per_magnetic_atom": 0.0099, "easy_axis": "[110]", "hard_axis": "[1 −1 0]", "direction_is_clear_of_the_k_point_error": true, "orbital_moments_μB": {"spins along [110]": {"Mn": 0.023, "Fe": 0.049}, "spins along c": {"Mn": 0.02, "Fe": 0.046}}}, "structure": {"cell": {"a": 3.857, "c": 9.993}, "sites": [["Y", "2a", 0, 0, 0], ["Mn", "2c", 0, 0.5, 0.25], ["Fe", "2d", 0, 0.5, 0.75], ["P", "4e", 0, 0, 0.3739]], "relaxed_in": "r²SCAN", "starting_structure": "a calculated one from the Alexandria database"}, "ground_state": {"method": "r²SCAN", "program": "dft", "energy_above_hull_meV_per_atom": 176, "magnetic_order": "antiferromagnetic", "kind_of_order_is_decided_in_this_method": false}, "notes_on_the_results": {"notes": ["In the calculated order, spins are opposed in half of the Fe–Mn pairs at 2.73 Å and in all of the Fe–Fe pairs at 3.86 Å. The real crystal's pattern can be another.", "Spin–orbit coupling is added to the collinear state by second variation. In r²SCAN the spin moments within atomic spheres are Mn ±2.66, Fe ±2.07 μB. The magnetic atoms are taken to be those of Mn and Fe.", "The easiest direction is [110]. Spins along c cost 0.0099 meV per magnetic atom more, and along [1 −1 0], the hardest, 0.0283. The barrier between the first two is K = 0.043 MJ/m³, to within about 0.011 from the k-points and how they are summed. The order has less symmetry than the crystal, and this is for the domain whose spins are reversed by the shortest step along [1 −1 1] and kept by that along [111].", "In meV per magnetic atom, the energy along c less that along [110] is made of +0.048 from spin–orbit coupling in second variation with smearing, +0.005 from removing the smearing and −0.043 from the dipolar fields between the atoms (without a sample's shape). Half the change in each element's spin–orbit energy is Y +0.007, Mn +0.007, Fe +0.034, P −0.001. That splits what two elements cause together equally between them, and would add up to the first part if second order were exact.", "Orbital moments are means over a site's atoms, projected on orthogonalised (Löwdin) atomic orbitals, in second variation, and positive where parallel to the atom's spin.", "The dipolar part is summed over the spin density of the run without spin–orbit coupling. It leaves out each atom's field on itself, taking an atom to be all the points that lie nearest to it. With touching spheres as the atoms, it would be −0.042 meV per magnetic atom, in place of −0.043.", "In its projected form, r²SCAN sees the spin density only along the direction that is being tested, so a tilt of the spins away from that direction has no exchange field.", "The finest k-mesh has 2,048 points. The directions' energies are summed on it by tetrahedra, which have no smearing but converge more slowly with the k-mesh. The density, the spin and orbital moments and the elements' shares have a Gaussian smearing of 0.1 eV. The PAW data and the cutoff, of 561 eV, are the defaults of the DFT code.", "The remaining notes are on the crystal's structure and ground state.", "In its magnetic order, a distortion strains the crystal by up to 1.2%, which is averaged out in the structure that is given."]}, "run_times": {"this_property": ["r²SCAN single point (10 atoms, 256 k-points, spin-polarised): 48 s on 4 vCPUs (Intel Xeon).", "NumPy and SciPy, dipolar sum over the spin density: 7 s on 4 vCPUs (Intel Xeon).", "r²SCAN single point with force-theorem magnetic anisotropy, continued from the converged state, 2 runs (10 atoms, 256 k-points, spin-polarised): 93 s and 6.3 min (2,048-point k-mesh for the non-self-consistent bands) on 4 vCPUs (Intel Xeon).", "Together these used 35 vCPU-minutes."]}}